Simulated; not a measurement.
{"formula": "ZrTi2PdO", "space_group": "I4/mcm", "property": "electron–phonon coupling and superconductivity", "method": {"name": "An attempt at harmonic phonons and their coupling to the electrons by linear response in r²SCAN, without spin–orbit coupling, and then at the isotropic Eliashberg equations, with an assumed μ* of 0.13, the conventional value (arXiv:cond-mat/9604124), which we take at the phonons' root mean square energy", "program": "dft", "known_error": "In our tests on 39 superconductors it gave 0.3 to 5.5 times the measured transition temperature, and typically 1.3 times, on 20 its λ was typically 1.5 times the value inferred from experiment, and a few metals that hardly superconduct, or don't, got transitions of up to 12 K."}, "notes": ["Spin fluctuations are left out, and if they are strong here they would lower the transition, or remove it."], "caution": "Some of these results are doubtful; see the notes after them.", "structure": {"cell": {"a": 5.645, "c": 9.234}, "sites": [["Zr", "4a", 0, 0, 0.25], ["Ti", "8h", 0.1852, 0.6852, 0], ["Pd", "4b", 0, 0.5, 0.25], ["O", "4c", 0, 0, 0]], "relaxed_in": "r²SCAN", "starting_structure": "a calculated one, made by putting other elements into a structure from the Materials Project or the Crystallography Open Database and relaxing it with the learned potential PET-OMat"}, "values": {"electron_phonon_coupling_lambda": null, "superconducting_temperature_K": null}, "ground_state": {"method": "r²SCAN", "program": "dft", "energy_above_hull_meV_per_atom": 15, "magnetic_order": "antiferromagnetic"}, "notes_on_the_results": {"notes": ["No value is given. The ground state has moments, which a run in PBEsol didn't keep, and this calculation is of the crystal without them.", "The run's numbers follow all the same. They may be far off.", "The DFT code relaxed the crystal again in r²SCAN, where its volume is 0.3% smaller. Linear response gave its harmonic phonons and their coupling to the electrons, on a mesh that stands for a supercell 11 Å wide. The electrons' smearing of 0.4 eV, with which the phonons were calculated, can hide a weak charge-density wave. For the sums over the Fermi surface, the phonons and their coupling were interpolated onto a much denser mesh.", "Coupling: λ = 0.55, with 0.85 states per eV per atom at r²SCAN's Fermi level. The density of states is averaged over much less than 0.1 eV, and a mean over that range differs from it. The phonons that couple have a logarithmic mean of 18.2 meV and a root mean square of 24.3 meV, so λ⟨ω²⟩ = 325 meV². That product goes inversely as the mass of the atoms that move, so it weighs light atoms most, and compares the strength of scattering only between crystals of like masses. The highest phonon is 68.0 meV.", "Phonons under 18.0 meV give half of λ. By wavevector, the 45% of the zone that couples most strongly gives half. The three lowest of the 30 branches give 21%. By the atoms that move, Zr gives 0.13, Ti gives 0.21, Pd gives 0.18 and O gives 0.04.", "Transition: the isotropic Eliashberg equations give 2.1 K with an assumed repulsion of μ* = 0.13 at the phonons' root mean square energy, 3.3 K with 0.10 and 1.2 K with 0.16. McMillan's formula gives 2.4 K, and Allen and Dynes's 2.5 K.", "The anisotropic equations, which let the gap vary over the Fermi surface as it can in a clean crystal, and follow the density of states away from the Fermi level, give 2.4 K. At a quarter of that temperature, the middle 90% of the states at the Fermi level have gaps of 0.29 to 0.43 meV, a spread of 41% of their mean.", "The coupling makes the electrons 1 + λ = 1.55 times as heavy, and with that their heat capacity over the temperature is γ = 15.61 mJ/(mol K²) per formula unit. The bands alone give a plasma energy of E = 3.0 eV and a Fermi speed of v = 0.25 × 10⁶ m/s, in the mean over directions. Without defects, the London penetration depth is then ħc√(1 + λ)/E = 81 nm. Mitrović's fit gives a superconducting gap of Δ = 0.324 meV for the isotropic transition, and so a coherence length of ħv/(πΔ(1 + λ)) = 103 nm.", "With an eighth of the points on the mesh for the Fermi surface, λ comes out within 1%, and the transition within 0.1 K. The full mesh's density of states is within 3% of the converged one. The phonons' own mesh wasn't refined.", "The remaining notes are on the crystal's structure and ground state.", "DFT often gives a metal weak moments that the real one lacks, so this one's may not be real."]}, "run_times": {"this_property": ["r²SCAN single point, 2 runs (10 atoms): 13 s (75 k-points) and 16 s (600 k-points) on 4 vCPUs (Intel Xeon).", "r²SCAN relaxation (10 atoms, 245 k-points, 5 steps): 20 s on 4 vCPUs (Intel Xeon Platinum 8488C).", "r²SCAN DFPT electron–phonon coupling with its ground state, Boltzmann resistivity and Eliashberg equations (10 atoms, 6×6×6 k-mesh, 2×2×2 q-mesh, 16×16×16 fine k- and q-mesh): 14 min on 60 vCPUs (Intel Xeon).", "Together these used 14 vCPU-hours."]}}